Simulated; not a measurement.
{"formula": "Sc4Ni3Pt2", "space_group": "C2/m", "property": "optical response and colour of a metal", "method": {"name": "r²SCAN", "program": "dft", "known_error": "In our tests on 21 metals, its reflectance near 633 nm missed the measured one by 4 percentage points in the median, but by 19 to 28 in copper, TiN and AuAl₂, and in an earlier test by 38 in VN."}, "notes": ["The spectrum is that of independent particles, without local fields or spin–orbit coupling. The free electrons' damping isn't calculated, but taken as 0.1 eV. The transitions between bands are smeared by 0.1 eV, and their lifetimes, which would smooth peaks and dips, are left out.", "A reflectance is a flat surface's at normal incidence, and the colour is that of its mirror reflection in daylight. They and ε are means over polarisations. The film is free-standing and has that mean ε, and the sunlight is AM1.5G. The sphere is far smaller than the wavelength, and a value for a range is a mean over photon energy.", "The lowest plasmon is taken as the first energy at which ε₁ rises through zero with an ε₂ under 2, or under 5 if that zero is sharp. The strongest peak of energy loss can lie far higher. Over 8 eV ε₁ often grazes zero, so the plasmon can be many eV wide, and another zero could have counted. Its energy hasn't been tested against measurement."], "structure": {"cell": {"a": 8.192, "b": 4.748, "c": 8.418, "beta": 116.8}, "sites": [["Sc", "4i", 0.1716, 0, 0.3523], ["Sc", "4i", 0.3935, 0, 0.1314], ["Ni", "2a", 0, 0, 0], ["Ni", "4h", 0, 0.2568, 0.5], ["Pt", "4i", 0.2395, 0, 0.7743]], "relaxed_in": "r²SCAN", "starting_structure": "a calculated one from the Alexandria database"}, "values": {"unscreened_plasma_energy_of_free_electrons_eV": 3.89, "least_unscreened_plasma_energy_over_polarisations_eV": 3.21, "polarisation_of_plasmon_and_onset": "in the direction in which the crystal conducts best", "lowest_plasmon_eV": 12.12, "interband_onset_eV": null, "reflectance_percent": {"450 nm": 48, "550 nm": 46, "633 nm": 48, "650 nm": 49}, "permittivity_at_633_nm": {"ε1": 0.07, "ε2": 15}, "interband_ε2": {"0.5 eV": 81, "0.75 eV": 46, "1 eV": 27, "1.25 eV": 20, "1.5 eV": 18, "2 eV": 15, "3 eV": 13, "5 eV": 11}, "colour_CIELAB": {"L*": 74, "a*": 1, "b*": 0, "C*": 1}, "sunlight_absorbed_by_an_opaque_piece_percent": 43, "daylight_through_a_10_nm_film_percent": 30, "width_of_hyperbolic_range_eV": 0.0, "absorption_of_a_small_sphere_in_water_um2_per_um3": {"400 to 700 nm": 17, "700 to 1350 nm": 6.9}, "mean_interband_ε2_from_800_to_2500_nm": 34}, "ground_state": {"method": "r²SCAN", "program": "dft", "energy_above_hull_meV_per_atom": 77, "magnetic_order": "none"}, "notes_on_the_results": {"notes": ["The free electrons' plasma energy is 3.89 eV (4.7 at 52° from a, 3.7 at 25° from c and 3.2 along b). The plasmon is given for light polarised in the direction in which the crystal conducts best. That polarisation's ε₁ first rises through zero at 1.91 eV, but with an ε₂ of 12 that is too damped to count as a plasmon. The lowest zero that is sharp, or has little loss, is the plasmon at 12.12 eV.", "For light polarised in the direction in which the crystal conducts best, the ε₂ of the transitions between bands is already over 1 at 0.3 eV, the lowest energy that is looked at, so no onset is given. A clear window, in which it stays under 1 just above the plasmon, is looked for only where the plasmon lies under 5 eV.", "At 633 nm, by axis, ε is −1.0 + 22i along b, −0.87 + 12i nearly perpendicular to the ab plane and 2.1 + 12i at 5° from a. Depending on the polarisation, the reflectance runs from 43 to 56%, a contrast of 13 points.", "The absorption of a small sphere of it in water has no strong, clear peak between 0.5 and 5 eV, but rises to 48 μm² per μm³ by 5 eV. The sphere's plasmon needs ε₁ near −3.5 and a small ε₂.", "From 1.82 eV to 3.37 eV, ε₁ is negative for one polarisation and positive for another, and that is the widest of several such stretches. But to count as hyperbolic it has to be larger in size than ε₂ in both, and no such range is 0.05 eV wide. Within that stretch it comes nearest at 2.44 eV, where ε is −3.0 + 15i along b and 5.0 + 13i at 16° from a."]}, "run_times": {"this_property": ["r²SCAN single point with independent-particle optics (9 atoms, 405 k-points, 158 bands, k·p interpolation between the k-points): 3.9 min on 4 vCPUs (Intel Xeon)."]}}